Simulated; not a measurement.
{"formula": "Ca(SCN)2", "space_group": "C2/c", "property": "point defect", "of": {"defect": "N on S's site"}, "method": {"name": "r²SCAN supercell at one k-point, searched from several starting structures in PBEsol, relaxed in VASP, given its energies by single points in our DFT code, corrected for its size, and set against HSE06's band edges", "program": "VASP 6.6.1 for the supercells' structures, with our DFT code for their energies, our DFT code for the band edges and the permittivity, and pydefect 0.10.1 for the correction", "known_error": "This sort of defect wasn't checked systematically, but donors' levels deeper than 0.1 eV were 0.4 eV from measured ones on average, and anion vacancies' 0.6 eV; formation energies were 0.5 eV off for Schottky and Frenkel pairs, nearly all in halides, and a like calculation of neutral oxygen vacancies was 0.8 eV off. All those tests but the oxygen vacancies' had VASP's energies for the supercells, and not our DFT code's. The cells weren't relaxed again in our DFT code, which would usually change the energies only slightly. A capture's relaxation and emission peak are more sensitive to that."}, "notes": ["Charges from +1 to −1 were calculated, in a supercell of 56 atoms whose images lie 10.1 Å apart. There, at one mean-value k-point, away from Γ, VASP relaxed ten defect structures with PBEsol, and then, with r²SCAN, the best at each charge that the defect held. A relaxation stops, often at its first step in the second functional, once it is predicted to gain under 4 meV more in the first or 8 meV in the second, and that gain is counted. One that runs out of steps may have up to 50 meV left. The size correction (after Kumagai and Oba) uses a static permittivity of 5.7 to 8.6 by axis.", "The remaining notes are on the crystal's structure and ground state.", "The gap in r²SCAN is typically 20 to 30% too narrow, by our tests."], "caution": "Some of these results are doubtful; see the notes after them.", "structure": {"cell": {"a": 9.754, "b": 6.404, "c": 7.761, "beta": 90.29}, "sites": [["Ca", "4e", 0, 0.0883, 0.25], ["C", "8f", 0.1162, 0.3599, 0.8979], ["N", "8f", 0.0566, 0.2128, 0.95], ["S", "8f", 0.2006, 0.4426, 0.3233]], "relaxed_in": "r²SCAN", "starting_structure": "a measured one from the Crystallography Open Database"}, "values": {"host_band_gap_eV": 4.6, "stable_charges": [1, 0, -1], "transition_levels": [{"charges": "+1/0", "above_valence_band_eV": null, "below_conduction_band_eV": null}, {"charges": "0/-1", "above_valence_band_eV": 1.39, "below_conduction_band_eV": 3.2}], "formation_energy_with_fermi_level_at_valence_band_top_eV": {"+1": null, "0": 1.83, "-1": 3.23}, "formation_energy_with_fermi_level_in_mid_gap_eV": null, "growth_for_these_energies": {"chemical_potentials_from_elements_at_0_K_eV": {"N": 0.0, "S": 0.0}, "in_equilibrium_with": ["the phases into which the crystal would decompose, in its place", "elemental S"]}, "unpaired_electrons": {"+1": null, "0": 1, "-1": 0}}, "ground_state": {"method": "r²SCAN", "program": "our DFT code", "energy_above_hull_meV_per_atom": 193, "magnetic_order": "none"}, "notes_on_the_results": {"notes": ["Aligned by the mean electrostatic potential, HSE06's valence-band top lies 0.38 eV below r²SCAN's, and its conduction-band bottom 0.37 eV above r²SCAN's, whose gap is 3.84 eV with the supercell's settings. Unless it is said below, a deep level stays put while those edges move, so its depth changes by that edge's shift.", "The formation energies and levels are from single points in our DFT code with r²SCAN, at the same k-point, on the structures that VASP relaxed: the perfect cell's and the defect's at charges of +1, 0 and −1. The elements' energies are our DFT code's too, as the chemical potentials are. The structures, the spins, the orbitals that decide which states count and the relaxation that follows a capture are VASP's. So are r²SCAN's own gap and band edges above, and the energy by which the perfect crystal traps a carrier, which therefore compares only roughly with the energies here.", "At a charge of −1, it has 1 C at 1.24 Å, where S had 1 C at 1.62 Å, and lies 0.3 Å off the site. At a charge of 0, with one unpaired electron and 78% of the atoms' spin on two N, it has 1 C at 1.21 Å, where S had 1 C at 1.62 Å, and lies 0.8 Å off the site. At a charge of +1, it has 1 C at 1.18 Å, where S had 1 C at 1.62 Å, and lies 0.7 Å off the site, and one S atom has moved 1.2 Å towards the defect's site, and one N and one S have formed a bond of 1.77 Å.", "By these energies the crystal can't form from N₂ at 1000 K and 1 bar (−1.03 eV for N), so, of the growths that its competing phases allow, the one that needs the least of that gas is taken, whether or not it is the best. These energies put the crystal 188 meV per atom above its competing phases of other formulas, so it is taken as level with them, which narrows the chemical potentials' range or fixes them.", "With the Fermi level less than 1.37 eV below the conduction-band bottom its energy is below zero, so it would form until it had pushed the Fermi level back. No growth is in equilibrium with so unstable a crystal. Its own atoms' chemical potentials are on average 0.19 eV higher than those that are used, and one element's may be many times that, which would shift the formation energies, but not the levels.", "Only the nearest neighbours are listed, so longer bonds may be left out. HSE06 often makes so wide a gap too narrow, by a few tenths of an eV or, in the widest, by over 2 eV, so levels may lie further from one edge or both than is given, and one just inside the true gap may be missed. The edges' error also passes into the formation energies of charged states, and of those with a shallow or localised carrier.", "At one or more charges, the potentials at the distant atoms, on which the correction for the supercell's size is aligned, disagree among themselves. So that correction is unusually uncertain there, and the values that it's likeliest to spoil aren't given.", "With two or more holes, this defect may have a lower structure than the search found, since the atoms around it can then bond or move in more ways than were tried. So the values that this is likeliest to change aren't given, and the others are for the structures that were found."]}, "run_times": {"this_property": ["Our DFT code, r²SCAN single point, 5 runs: from 9 s (14 atoms, 48 k-points) to 46 s (56 atoms, 1 k-point, spin-polarised) on 4 vCPUs (Intel Xeon), summing to 1.9 min.", "Our DFT code, HSE06 single point with band energies (14 atoms, 24 k-points, bands at 7 k-points): 73 s on 16 vCPUs (AMD EPYC).", "Our DFT code, r²SCAN single point with band energies (14 atoms, 75 k-points, bands at 4 k-points): 12 s on 4 vCPUs (AMD EPYC).", "Our DFT code, r²SCAN DFPT Γ-point phonons, permittivity and Born charges with their ground state (14 atoms, 48 k-points, further k-points of its own for the field's response): 26 s on 16 vCPUs (AMD EPYC).", "pydefect, finite-size charge corrections, 11 runs: 2 to 4 s each on 4 vCPUs, summing to 31 s.", "Its runs, timed or not, include those on the perfect crystal, and any on an element, but not those behind its hull of competing phases."]}}